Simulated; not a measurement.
{"series": "A radical breaks one of a surface atom's bonds (the surface: Si(100)-(2×1), with one Cl on each dimer atom; the site: 1; the bond: to *SiCl (a dimer bond); the atom's end groups: Cl; the atom's bonds to the solid: 3; the atom that the radical attacks: the reacting one)", "what_changes": "the etchant", "about": "These values are gathered from the members' own records, and the series may have further members that aren't given here. A pair of members is compared in the methods that have both. The methods disagree on it if two put it in opposite orders, each by more than any stated margin, and it's otherwise too close to tell if one is within that margin. Signs are counted likewise. A percentage is null where the mean size is within the margin. Agreement between methods doesn't show that they're right.", "quantities": [{"quantity": "the largest rise on the whole way from the reactants to the products, any desorption included, in eV", "methods_and_checks": ["Plane-wave PAW DFT on slabs in the DFT code, with no zero-point terms. A learned potential proposed the structures, r²SCAN+rVV10 converged them, and any other method is a single point on those. For five abstractions of H from silanes and germane by H or Br atoms in the gas, whose measured activation energies are 0.03 to 0.22 eV, r²SCAN+rVV10 and HSE06-D3(BJ) gave no barrier, and CCSD(T) on r²SCAN+rVV10's paths was 67% too low, so all missed our mark. The highest step of one atom's removal didn't predict the measured activation energies of eight whole etches of Si and SiO₂, and missed our mark. Three of those, all by halogens or their atoms, had a stage for which no path to a stable product was found, and the other five were off by 0.8 eV on average (about 80%). RPBE has no dispersion term, so can put a state that dispersion binds, as it does a large adsorbed molecule, far too high. The methods' agreement is therefore also counted without it. A value “on a cluster” is a hybrid's on the slab, corrected to the named method on a cluster that is cut from it, and so isn't independent of that hybrid's."], "members": [{"member": "Br", "note": "Only a part of the step has a saddle. One of its states has partly filled levels, and so no true spin state."}, {"member": "Cl", "note": "No saddle was found. Its own record lists a doubt.", "r²SCAN+rVV10": 0.0}, {"member": "F", "note": "No saddle was found. Its own record lists a doubt. A search for the etchant's first reaction there has a record of its own. Its path was found by leading the etchant in along one line, and a free one may react elsewhere first.", "r²SCAN+rVV10": 0.0}, {"member": "H", "note": "A path with no barrier was found. The rise from the adsorbed complex is unknown. Its path was found by leading the etchant in along one line, and a free one may react elsewhere first."}]}, {"quantity": "the adsorption energy, in eV", "methods_and_checks": ["Plane-wave PAW DFT on slabs in the DFT code, with no zero-point terms. A learned potential proposed the structures, r²SCAN+rVV10 converged them, and any other method is a single point on those. For five abstractions of H from silanes and germane by H or Br atoms in the gas, whose measured activation energies are 0.03 to 0.22 eV, r²SCAN+rVV10 and HSE06-D3(BJ) gave no barrier, and CCSD(T) on r²SCAN+rVV10's paths was 67% too low, so all missed our mark. The highest step of one atom's removal didn't predict the measured activation energies of eight whole etches of Si and SiO₂, and missed our mark. Three of those, all by halogens or their atoms, had a stage for which no path to a stable product was found, and the other five were off by 0.8 eV on average (about 80%). RPBE has no dispersion term, so can put a state that dispersion binds, as it does a large adsorbed molecule, far too high. The methods' agreement is therefore also counted without it. A value “on a cluster” is a hybrid's on the slab, corrected to the named method on a cluster that is cut from it, and so isn't independent of that hybrid's."], "members": [{"member": "Br", "note": "Its own record lists a doubt. One of its states has partly filled levels, and so no true spin state.", "r²SCAN+rVV10": -0.25, "HSE06-D3(BJ)": -0.22, "rev-vdW-DF2": -0.3, "RPBE": -0.01, "ωB97M-V on a cluster": -0.19}, {"member": "Cl", "note": "Its own record lists a doubt.", "r²SCAN+rVV10": -0.3, "CCSD(T) on a cluster": -0.07, "HSE06-D3(BJ)": -0.23, "rev-vdW-DF2": -0.41, "RPBE": -0.12, "ωB97M-V on a cluster": -0.14}, {"member": "H", "note": "Its own record lists a doubt.", "r²SCAN+rVV10": -0.07, "CCSD(T) on a cluster": -0.01, "HSE06-D3(BJ)": -0.03, "rev-vdW-DF2": -0.07, "RPBE": 0.09, "ωB97M-V on a cluster": 0.02}], "agreement": {"margin": 0.03, "all methods but RPBE and ωB97M-V on a cluster and CCSD(T) on a cluster": {"on_each_member's_sign": {"agree": 2, "disagree": 0, "too_close_to_tell": 1}, "on_each_pair's_order": {"agree": 2, "disagree": 0, "too_close_to_tell": 1}}, "all methods": {"on_each_member's_sign": {"agree": 1, "disagree": 1, "too_close_to_tell": 1}, "on_each_pair's_order": {"agree": 2, "disagree": 1}}, "HSE06-D3(BJ) against r²SCAN+rVV10": {"on_each_member's_sign": {"agree": 2, "disagree": 0, "too_close_to_tell": 1}, "on_each_pair's_order": {"agree": 2, "disagree": 0, "too_close_to_tell": 1}, "mean_difference": 0.0467, "mean_absolute_difference_as_percent_of_the_mean_size": 22.6, "mean_absolute_difference_in_changes_between_members_as_percent_of_their_mean_size": 17.4}, "rev-vdW-DF2 against r²SCAN+rVV10": {"on_each_member's_sign": {"agree": 3, "disagree": 0}, "on_each_pair's_order": {"agree": 3, "disagree": 0}, "mean_difference": -0.0533, "mean_absolute_difference_as_percent_of_the_mean_size": 25.8, "mean_absolute_difference_in_changes_between_members_as_percent_of_their_mean_size": 47.8}, "RPBE against r²SCAN+rVV10": {"on_each_member's_sign": {"agree": 1, "disagree": 1, "too_close_to_tell": 1}, "on_each_pair's_order": {"agree": 3, "disagree": 0}, "mean_difference": 0.193, "mean_absolute_difference_as_percent_of_the_mean_size": 93.5, "mean_absolute_difference_in_changes_between_members_as_percent_of_their_mean_size": 34.8}, "ωB97M-V on a cluster against r²SCAN+rVV10": {"on_each_member's_sign": {"agree": 2, "disagree": 0, "too_close_to_tell": 1}, "on_each_pair's_order": {"agree": 2, "disagree": 1}, "mean_difference": 0.103, "mean_absolute_difference_as_percent_of_the_mean_size": 50.0, "mean_absolute_difference_in_changes_between_members_as_percent_of_their_mean_size": 43.5}, "CCSD(T) on a cluster against r²SCAN+rVV10": {"on_each_member's_sign": {"agree": 1, "disagree": 0, "too_close_to_tell": 1}, "on_each_pair's_order": {"agree": 1, "disagree": 0}, "mean_difference": 0.145, "mean_absolute_difference_as_percent_of_the_mean_size": 78.4, "mean_absolute_difference_in_changes_between_members_as_percent_of_their_mean_size": 73.9}}}, {"quantity": "the reaction energy, in eV", "methods_and_checks": ["Plane-wave PAW DFT on slabs in the DFT code, with no zero-point terms. A learned potential proposed the structures, r²SCAN+rVV10 converged them, and any other method is a single point on those. For five abstractions of H from silanes and germane by H or Br atoms in the gas, whose measured activation energies are 0.03 to 0.22 eV, r²SCAN+rVV10 and HSE06-D3(BJ) gave no barrier, and CCSD(T) on r²SCAN+rVV10's paths was 67% too low, so all missed our mark. The highest step of one atom's removal didn't predict the measured activation energies of eight whole etches of Si and SiO₂, and missed our mark. Three of those, all by halogens or their atoms, had a stage for which no path to a stable product was found, and the other five were off by 0.8 eV on average (about 80%). RPBE has no dispersion term, so can put a state that dispersion binds, as it does a large adsorbed molecule, far too high. The methods' agreement is therefore also counted without it. A value “on a cluster” is a hybrid's on the slab, corrected to the named method on a cluster that is cut from it, and so isn't independent of that hybrid's."], "members": [{"member": "Br", "note": "Its own record lists a doubt. One of its states has partly filled levels, and so no true spin state. Its path ends as Si49–Br81–Si52, with the radical bridging the two atoms whose bond has parted.", "r²SCAN+rVV10": -0.98, "HSE06-D3(BJ)": -0.95, "rev-vdW-DF2": -0.98, "RPBE": 0.05}, {"member": "Cl", "note": "Its own record lists a doubt.", "r²SCAN+rVV10": -1.6, "CCSD(T) on a cluster": -1.4, "HSE06-D3(BJ)": -1.6, "rev-vdW-DF2": -1.57, "RPBE": -0.74, "ωB97M-V on a cluster": -1.57}, {"member": "F", "note": "Its own record lists a doubt. A search for the etchant's first reaction there has a record of its own.", "r²SCAN+rVV10": -3.79, "CCSD(T) on a cluster": -3.61, "HSE06-D3(BJ)": -3.56, "rev-vdW-DF2": -3.87, "RPBE": -3.21, "ωB97M-V on a cluster": -3.68}, {"member": "H", "note": "Its own record lists a doubt.", "r²SCAN+rVV10": -1.29, "CCSD(T) on a cluster": -1.23, "HSE06-D3(BJ)": -1.22, "rev-vdW-DF2": -1.34, "RPBE": -0.97, "ωB97M-V on a cluster": -1.28}], "agreement": {"margin": 0.03, "all methods but RPBE and CCSD(T) on a cluster and ωB97M-V on a cluster": {"on_each_member's_sign": {"agree": 4, "disagree": 0}, "on_each_pair's_order": {"agree": 6, "disagree": 0}}, "all methods": {"on_each_member's_sign": {"agree": 3, "disagree": 1}, "on_each_pair's_order": {"agree": 5, "disagree": 1}}, "HSE06-D3(BJ) against r²SCAN+rVV10": {"on_each_member's_sign": {"agree": 4, "disagree": 0}, "on_each_pair's_order": {"agree": 6, "disagree": 0}, "mean_difference": 0.0825, "mean_absolute_difference_as_percent_of_the_mean_size": 4.3, "mean_absolute_difference_in_changes_between_members_as_percent_of_their_mean_size": 8.4}, "rev-vdW-DF2 against r²SCAN+rVV10": {"on_each_member's_sign": {"agree": 4, "disagree": 0}, "on_each_pair's_order": {"agree": 6, "disagree": 0}, "mean_difference": -0.025, "mean_absolute_difference_as_percent_of_the_mean_size": 2.1, "mean_absolute_difference_in_changes_between_members_as_percent_of_their_mean_size": 4.3}, "RPBE against r²SCAN+rVV10": {"on_each_member's_sign": {"agree": 3, "disagree": 1}, "on_each_pair's_order": {"agree": 5, "disagree": 1}, "mean_difference": 0.698, "mean_absolute_difference_as_percent_of_the_mean_size": 36.4, "mean_absolute_difference_in_changes_between_members_as_percent_of_their_mean_size": 27.6}, "CCSD(T) on a cluster against r²SCAN+rVV10": {"on_each_member's_sign": {"agree": 3, "disagree": 0}, "on_each_pair's_order": {"agree": 3, "disagree": 0}, "mean_difference": 0.147, "mean_absolute_difference_as_percent_of_the_mean_size": 6.6, "mean_absolute_difference_in_changes_between_members_as_percent_of_their_mean_size": 5.6}, "ωB97M-V on a cluster against r²SCAN+rVV10": {"on_each_member's_sign": {"agree": 3, "disagree": 0}, "on_each_pair's_order": {"agree": 3, "disagree": 0}, "mean_difference": 0.05, "mean_absolute_difference_as_percent_of_the_mean_size": 2.2, "mean_absolute_difference_in_changes_between_members_as_percent_of_their_mean_size": 4.0}}}]}